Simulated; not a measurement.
{"formula": "Rb5UTe5", "space_group": "C2/m", "property": "relaxed structure and formation energy", "method": {"name": "r²SCAN+rVV10", "program": "dft", "known_error": "On compounds of Pa to Cm in our tests, with or without rVV10, it missed over 50 measured formation enthalpies by 0.07 to 0.08 eV per atom and 147 volumes by 2.2% on average. Its competing phases and elements may have used any of our builds. Put on one zero, their energies agreed within 0.13 meV per atom in nine of ten, but about one magnetic run in fifty ended in another state."}, "notes": ["A learned potential took the relaxation's first steps, and DFT finished it. No distortion of lower symmetry was looked for, except any that an order of spins or orbitals brings, so the crystal may be unstable against one.", "The values with spin–orbit coupling rest on a further run, with no atom moved and the spins started along c. All the others leave it out. With Pa to Cm we haven't tested the coupling's effect on the formation energy against measurement, and it can differ much between functionals and between programs.", "The hull is built from a list of measured and predicted phases of these elements, in the same method. Most of those were relaxed by a learned potential and then loosely by DFT, which in a few left the potential's cell as it was.", "In our tests the cohesive energies of Th to Cm missed by up to 1 eV per atom.", "A label such as Rb1 counts that element's sites, in the structure's order.", "The formation energy is relative to bcc Rb, α-U and trigonal Te.", "Our list of phases has no other structure of this formula, so none was compared.", "A partly filled 5f shell has several states in r²SCAN, and a calculation can end in one that is up to 0.1 eV per atom above the lowest, with another gap and another ranking of the magnetic orders.", "The moments on uranium are the spins alone, without the orbital moment, which opposes the spin and is usually as large or larger. The real moments on uranium, and their order, may be quite different, or they may vanish.", "Uranium has no stable isotope, so this crystal is radioactive.", "Its gap is called direct or indirect in the zone of the magnetic cell, which is twice as large as the crystal's primitive cell and folds its bands.", "With moments on an open 5f shell, the gap in r²SCAN+rVV10 was typically one to two thirds of HSE06's in our tests, both without spin–orbit coupling, which may narrow them.", "r²SCAN+rVV10 can choose the wrong magnetic order, or give one to a crystal that really has none."], "caution": "Some of these results are doubtful; see the notes after them.", "values": {"formation_energy_eV_per_atom": -1.081, "energy_above_hull_meV_per_atom": 101, "cohesive_energy_eV_per_atom": 3.14, "band_gap_eV": 0.64, "gap_is_direct": false, "least_direct_gap_eV": 0.68, "density_g_per_cm3": 4.27, "volume_Å3_per_atom": 46.06, "magnetic_order": "antiferromagnetic", "kind_of_order_is_decided_in_this_method": true, "net_moment_μB_per_formula_unit": 0.0, "formation_energy_with_spin_orbit_eV_per_atom": -1.09, "band_gap_with_spin_orbit_eV": 0.58, "dimensions_of_bonding": 3, "is_polar": false, "nearest_neighbours_Å": {"U–Te": 2.95, "Rb–Te": 3.44}, "neighbours": {"Rb1": "4 Te (2 at 3.47 and 2 at 3.53 Å) [RbTe₄ square, angles 75 to 105°]", "Rb2": "5 Te at 3.49 to 3.83 Å [distorted RbTe₅ square pyramid]", "Rb3": "5 Te at 3.44 to 3.77 Å", "U": "6 Te (2 at 2.95, 2 at 3.01 and 2 at 3.35 Å) [UTe₆ octahedron, uneven bonds]", "Te1": "2 U at 3.35 Å and 4 Rb (2 at 3.64 and 2 at 3.75 Å)", "Te2 and Te3": "1 U at 2.95 to 3.01 Å and 5 Rb at 3.44 to 3.83 Å"}, "lowest_mixture_of_other_formulas": [{"formula": "Rb2UTe3", "space_group": "C2/m", "share_of_atoms": 0.545, "formation_energy_eV_per_atom": -1.212, "structure_is_from": "the Materials Project"}, {"formula": "Rb5Te3", "space_group": "I4/m", "share_of_atoms": 0.364, "formation_energy_eV_per_atom": -1.175, "structure_is_by_analogy": true}, {"formula": "Rb2Te2", "space_group": "Pbam", "share_of_atoms": 0.091, "formation_energy_eV_per_atom": -1.033, "structure_is_from": "the Materials Project"}], "energy_above_that_mixture_meV_per_atom": 101}, "structure": {"cell": {"a": 16.601, "b": 6.69, "c": 9.735, "beta": 110.41}, "sites": [["Rb", "2a", 0, 0, 0], ["Rb", "4i", 0.2983, 0, 0.1917], ["Rb", "4i", 0.3293, 0, 0.6701], ["U", "2c", 0, 0, 0.5], ["Te", "2d", 0, 0.5, 0.5], ["Te", "4i", 0.1339, 0, 0.3649], ["Te", "4i", 0.1394, 0, 0.797]], "relaxed_in": "r²SCAN+rVV10", "before_relaxation": {"source": "a calculated one from the Alexandria database", "space_group": "C2/m", "cell": {"a": 16.803, "b": 6.755, "c": 9.916, "beta": 109.24}, "sites": [["Rb", "2a", 0, 0, 0], ["Rb", "4i", 0.3017, 0, 0.1893], ["Rb", "4i", 0.3238, 0, 0.6525], ["U", "2c", 0, 0, 0.5], ["Te", "2d", 0, 0.5, 0.5], ["Te", "4i", 0.1297, 0, 0.3566], ["Te", "4i", 0.1369, 0, 0.7869]]}}, "notes_on_the_results": {"notes": ["Through its 6 Te, U shares corners with 2 U (U–Te–U 180°). That count leaves out Rb.", "Spin–orbit coupling changes the gap by at most a third, and on average narrows the direct gaps by under a third of the least one, so the bands are taken not to be inverted by it. Its band edges weren't searched for again with spin–orbit coupling, so its gap with that may be too wide."]}, "run_times": {"relaxation_and_ground_state": ["The learned potential PET-OMat, first guess at the structure, which DFT may not use (11 atoms): 15 s on 4 vCPUs (Intel Xeon).", "r²SCAN+rVV10 single point, 11 runs (spin-polarised): from 12 s (11 atoms, 48 k-points, light settings) to 40 s (11 atoms, 120 k-points) on 16 vCPUs, summing to 3.6 min.", "r²SCAN+rVV10 single point (11 atoms, 36 k-points, light settings): 20 s on 4 vCPUs (Intel Xeon).", "r²SCAN+rVV10 relaxation, 4 runs (spin-polarised): from 2.1 min (11 atoms, 100 k-points, 2 steps) to 13 min (22 atoms, 50 k-points, 2 steps) on 16 vCPUs (Intel Xeon), summing to 22 min.", "r²SCAN+rVV10 single point with band energies, 4 runs (22 atoms, spin-polarised): from 61 s (18 k-points, bands at 11 k-points) to 3.8 min (50 k-points, bands at 73 k-points) on 16 vCPUs (Intel Xeon), summing to 10 min.", "r²SCAN+rVV10+SOC single point with band energies (22 atoms, 18 k-points, bands at 11 k-points): 2.8 min on 16 vCPUs (Intel Xeon).", "Together these used 10 vCPU-hours."]}}